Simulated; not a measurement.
{"formula": "HfRh2Ag", "space_group": "P4/mmm", "property": "Bader charges", "method": {"name": "r²SCAN, with Bader's analysis of the density", "program": "our DFT code", "known_error": "In our tests on over 100 crystals, our DFT code's and VASP's mean charges of an element differed by 0.01 e in the median, and by about 0.3 e at most, in perchlorates, where our DFT code's match a calculation with all the electrons."}, "notes": ["A Bader charge is not an oxidation state: in a salt it's usually smaller, and in an alloy it also counts how the atoms share the space.", "Our own script averages the atoms' charges, and gives any maximum of the density on a bond between two like atoms of a non-metal or metalloid to those atoms.", "Electrons between the atoms, as in an electride, count as an atom's unless the density has a maximum there.", "The values leave out spin–orbit coupling."], "values": {"mean_charges_e": {"Hf": 1.76, "Rh": -0.74, "Ag": -0.29}, "mean_basin_volumes_Å3": {"Hf": 12.4, "Rh": 17.4, "Ag": 15.8}}, "structure": {"cell": {"a": 4.119, "c": 3.716}, "sites": [["Hf", "1a", 0, 0, 0], ["Rh", "2e", 0, 0.5, 0.5], ["Ag", "1c", 0.5, 0.5, 0]], "relaxed_in": "r²SCAN", "starting_structure": "a calculated one from the Alexandria database"}, "ground_state": {"method": "r²SCAN", "program": "our DFT code", "energy_above_hull_meV_per_atom": 106, "magnetic_order": "none"}, "run_times": {"this_property": ["Our DFT code, r²SCAN single point with Bader charges (4 atoms, 3,380 k-points): 18 s on 4 vCPUs (AMD EPYC)."]}}